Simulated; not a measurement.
{"material": "amorphous SiO₂/largely crystalline HfO₂ with an oxide layer of 75% Lu and 25% Pm", "family": "dipole layers between amorphous silica and largely crystalline hafnia", "design": {"dopant": "Pm", "codopant": "Lu", "share": 75}, "added_cations_1e14_per_cm2": {"Lu": 5.44, "Pm": 1.81}, "method": "Learned potentials made this structure. NEP89 quenched the two films, and PET-MAD relaxed them, and then, with every mass set to 25 u, melted the middle of the stack at 5000 K, held it at 3200 K for 4.5 ps, cooled it to 1400 K in 9 ps and then to 100 K, and relaxed it. r²SCAN in our DFT code at 500 eV (PAW, Γ point, dipole correction) then relaxed it for up to 12 steps, towards 0.12 eV/Å. Atoms tagged 0 stayed where the potentials put them, and those tagged 2 moved as one body. The undoped stacks' and crystalline oxides' values were calculated beforehand in our DFT code, with the same PAW files. A threshold shift is the vacuum step of a blank, which is the same stack with a layer of HfO₂, less this stack's. The learned potential is poor for open 4f shells, so it melted La in place of Pm, and only the DFT relaxation tells the two apart. There Pm is trivalent, with its 4f electrons held in the core, so their levels are left out of the gap.", "check_against_measurements": "This method missed its check: for six elements, differences between mean shifts were 0.32 V off, where 0.25 was allowed and predicting no change gives 0.44. That supports a large change's direction, and not its size. The other quantities are unchecked. No measured shift was compared for Lu. No measured shift was compared for Pm.", "limits": "There is no silicon channel, gate metal or fixed charge, and the layer was put at the interface by hand. The potentials have no explicit long-range electrostatics. PET-MAD's energies favour large dipoles more than r²SCAN's do, so it probably exaggerates differences between layers. The slab's free faces can set its gap. The melt's height is fixed by an assumed volume for each oxide, which the added thickness mostly repeats.", "note": "This is one small glass. Its step scatters from glass to glass by 0.6 to 1.2 V, depending on the layer, so only the mean of many is a prediction. A state's shares are as our DFT code divides it among the atoms, and another division would give other shares.", "caution": "Some of these results are doubtful; see the notes after them.", "zero_of_the_shifts": "The blank only adds HfO₂ to HfO₂, which should shift nothing, yet its vacuum step lies 0.26 ± 0.05 V from that of the stack with no layer, for an unknown cause. So the zero of these shifts is unsure by about that much, and those from the blank were mostly more negative than the measured ones.", "threshold_shift_of_all_cells_V": {"mean": -0.288, "standard_error": 0.068, "cells": 128, "mean_from_the_stack_with_no_layer": -0.024}, "r2SCAN": {"vacuum_step_hafnia_less_silica_eV": -0.915, "slab_gap_eV": 4.095, "highest_filled_state_shares": {"O": 0.93, "Si": 0.01, "Hf": 0.03, "Pm": 0.02, "Lu": 0.01}, "lowest_empty_state_shares": {"O": 0.52, "Si": 0.02, "Hf": 0.16, "Pm": 0.23, "Lu": 0.07}, "threshold_shift_V": -1.008, "largest_force_left_eV_per_angstrom": 0.077, "dopants": {"Lu": {"effective_coordination_number": 5.22, "oxygen_bond_angstrom": 2.198, "share_of_its_oxygens_on_Si": 0.52, "share_of_its_oxygens_on_Hf": 0.48}, "Pm": {"effective_coordination_number": 5.5, "oxygen_bond_angstrom": 2.375, "share_of_its_oxygens_on_Si": 0.31, "share_of_its_oxygens_on_Hf": 0.77}}, "Si_O_Si_bridges": 42, "oxygens_on_one_Si": 12, "O_O_bonds": 0}, "structure_from_the_learned_potentials": {"cell_angstrom": [10.5, 10.5, 29.0], "elements": "O O O O O Si O Si O O O O Si O Si O Si O Si O O O O Si O Si Si Si O Si O O O Si O Si Si O Si Si O O Si O O Si O Si O O O O O O O Si Si O O O O Si O O O O O O Si O O Si O O O O Hf O Hf Hf Hf Hf O O O O O O O Hf O O O O O O Hf O Hf Hf O O O O O O Hf O O O O Hf O Hf O O O Hf O Hf O O O O Hf O O O O O Hf Hf Hf O O Hf Hf O O Hf O Hf Hf Hf O O Pm O O O Lu O Lu O O O Lu Pm O O Lu Lu Lu O", "tags": "11101000101010011001111111101001000111111101001000110011101000000100001011211122222121222121112122121111212211212121222222112212221211111211211211111111111111111111", "positions_angstrom": [[4.326, 1.595, 10.39], [2.724, 7.822, 9.948], [6.657, 8.248, 11.788], [7.817, 4.798, 7.945], [8.053, 7.859, 15.39], [1.522, 1.25, 6.194], [5.402, 3.393, 7.688], [4.64, 0.647, 6.325], [6.174, 0.328, 12.199], [2.52, 8.545, 5.374], [4.115, 4.653, 9.726], [1.077, 5.396, 6.675], [4.449, 0.336, 9.37], [9.558, 6.74, 7.906], [8.636, 4.002, 6.789], [9.58, 1.006, 9.368], [6.566, 9.72, 11.107], [3.071, 0.876, 6.08], [10.462, 2.067, 8.548], [3.797, 8.754, 12.398], [9.067, 1.529, 12.01], [7.792, 6.598, 10.063], [3.4, 3.574, 11.904], [2.877, 7.741, 11.589], [0.696, 2.878, 9.758], [0.021, 8.572, 12.493], [9.341, 0.369, 10.847], [1.106, 8.886, 6.091], [7.194, 5.95, 12.737], [4.436, 5.568, 5.693], [0.708, 10.421, 5.631], [9.669, 4.955, 9.702], [4.964, 9.688, 5.692], [10.241, 6.297, 6.487], [1.336, 2.779, 5.589], [3.888, 9.152, 16.794], [3.109, 4.876, 10.961], [8.892, 3.054, 14.096], [4.462, 2.254, 11.848], [9.935, 2.652, 12.942], [3.618, 6.192, 11.8], [1.589, 5.124, 10.62], [2.011, 4.146, 6.221], [1.361, 7.703, 12.138], [1.316, 8.785, 7.718], [4.153, 4.334, 8.173], [10.168, 3.967, 12.007], [5.995, 3.208, 6.164], [0.04, 7.7, 5.709], [4.352, 5.691, 7.314], [0.098, 5.485, 18.054], [10.448, 9.83, 11.4], [7.597, 3.036, 6.058], [9.241, 5.176, 5.819], [2.954, 10.259, 9.203], [0.263, 4.211, 10.546], [7.776, 7.05, 11.676], [9.753, 3.099, 7.53], [9.243, 7.568, 12.153], [5.626, 4.54, 5.299], [3.855, 8.33, 7.613], [4.02, 8.399, 5.983], [4.667, 7.1, 5.247], [5.421, 1.825, 5.56], [1.115, 1.322, 7.739], [5.449, 9.712, 9.947], [2.792, 3.655, 7.574], [5.012, 0.698, 7.91], [2.661, 8.774, 8.635], [3.067, 4.83, 5.179], [5.854, 3.048, 12.101], [8.626, 5.834, 8.875], [2.254, 0.158, 20.214], [3.682, 2.406, 18.943], [2.211, 1.979, 23.82], [4.221, 5.194, 18.015], [3.893, 9.359, 19.753], [7.474, 8.049, 18.02], [7.46, 8.377, 23.393], [2.209, 5.79, 22.297], [0.46, 8.378, 23.395], [0.461, 3.126, 23.395], [7.461, 6.904, 22.005], [9.191, 0.252, 19.999], [0.46, 9.628, 21.81], [3.831, 10.437, 17.876], [0.461, 1.655, 22.005], [5.711, 7.232, 23.819], [0.461, 4.378, 21.812], [5.861, 6.664, 18.313], [9.208, 9.671, 23.766], [2.221, 5.119, 20.015], [0.731, 2.75, 18.373], [5.076, 9.28, 15.742], [9.209, 1.979, 23.818], [0.832, 2.128, 13.427], [3.961, 8.377, 23.396], [7.459, 1.654, 22.004], [5.739, 1.644, 18.43], [5.71, 5.79, 22.297], [5.835, 3.036, 19.955], [0.128, 8.156, 17.816], [5.738, 5.551, 20.082], [9.192, 8.278, 20.012], [2.21, 7.23, 23.821], [4.267, 7.983, 17.899], [5.709, 0.541, 22.294], [9.21, 7.23, 23.82], [5.617, 0.27, 20.14], [2.199, 8.174, 19.6], [3.958, 4.376, 21.814], [0.532, 9.462, 19.617], [7.46, 9.628, 21.809], [9.175, 6.917, 18.584], [3.958, 9.627, 21.812], [5.841, 5.991, 16.28], [2.208, 9.672, 23.769], [2.209, 0.542, 22.295], [0.46, 6.905, 22.006], [9.21, 0.542, 22.294], [5.71, 1.981, 23.82], [5.709, 4.422, 23.771], [7.0, 0.043, 18.015], [9.214, 5.579, 20.197], [7.46, 3.126, 23.395], [3.96, 1.654, 22.006], [6.802, 0.272, 14.696], [3.96, 6.903, 22.009], [7.458, 4.377, 21.812], [2.207, 4.421, 23.772], [7.565, 4.073, 19.658], [9.21, 5.791, 22.296], [7.361, 9.391, 19.699], [7.497, 2.671, 18.127], [0.085, 9.084, 13.992], [2.289, 1.688, 17.639], [4.097, 4.163, 19.762], [9.21, 4.42, 23.768], [9.239, 3.032, 19.954], [4.704, 4.182, 16.15], [5.71, 9.672, 23.768], [0.322, 4.243, 19.657], [7.471, 9.593, 16.148], [3.96, 3.126, 23.396], [2.076, 0.862, 15.774], [9.141, 0.111, 16.42], [2.098, 6.682, 17.781], [5.192, 2.324, 16.644], [3.745, 4.472, 14.437], [2.707, 3.346, 16.487], [0.576, 9.75, 15.944], [4.021, 1.453, 13.215], [7.094, 2.06, 13.66], [5.698, 8.208, 19.883], [6.306, 3.936, 14.654], [2.471, 8.615, 16.252], [2.524, 2.522, 14.481], [7.875, 5.687, 15.238], [8.014, 10.034, 10.521], [0.763, 0.212, 18.044], [9.336, 1.493, 18.27], [4.89, 9.993, 13.702], [5.298, 4.901, 13.034], [7.639, 5.499, 18.144]]}, "structure_after_r2SCAN": {"cell_angstrom": [10.5, 10.5, 29.0], "elements": "O O O O O Si O Si O O O O Si O Si O Si O Si O O O O Si O Si Si Si O Si O O O Si O Si Si O Si Si O O Si O O Si O Si O O O O O O O Si Si O O O O Si O O O O O O Si O O Si O O O O Hf O Hf Hf Hf Hf O O O O O O O Hf O O O O O O Hf O Hf Hf O O O O O O Hf O O O O Hf O Hf O O O Hf O Hf O O O O Hf O O O O O Hf Hf Hf O O Hf Hf O O Hf O Hf Hf Hf O O Pm O O O Lu O Lu O O O Lu Pm O O Lu Lu Lu O", "tags": "11101000101010011001111111101001000111111101001000110011101000000100001011211122222121222121112122121111212211212121222222112212221211111211211211111111111111111111", "positions_angstrom": [[4.292, 1.606, 10.299], [2.752, 7.799, 9.919], [6.623, 8.207, 11.76], [7.817, 4.798, 7.945], [8.219, 7.515, 15.189], [1.522, 1.25, 6.194], [5.402, 3.393, 7.688], [4.64, 0.647, 6.325], [6.1, 0.288, 12.143], [2.52, 8.545, 5.374], [4.149, 4.674, 9.721], [1.077, 5.396, 6.675], [4.425, 0.314, 9.346], [9.558, 6.74, 7.906], [8.636, 4.002, 6.789], [9.551, 1.011, 9.337], [6.517, 9.672, 11.072], [3.071, 0.876, 6.08], [10.462, 2.067, 8.548], [3.736, 8.739, 12.37], [9.021, 1.535, 11.945], [7.726, 6.6, 10.0], [3.302, 3.537, 11.81], [2.848, 7.708, 11.556], [0.7, 2.877, 9.74], [-0.026, 8.504, 12.365], [9.296, 0.346, 10.795], [1.106, 8.886, 6.091], [7.173, 5.858, 12.653], [4.436, 5.568, 5.693], [0.708, 10.421, 5.631], [9.602, 4.939, 9.773], [4.964, 9.688, 5.692], [10.241, 6.297, 6.487], [1.336, 2.779, 5.589], [4.042, 8.697, 16.582], [3.082, 4.877, 10.907], [8.791, 3.141, 13.959], [4.398, 2.25, 11.756], [9.899, 2.63, 12.906], [3.572, 6.165, 11.794], [1.594, 5.159, 10.458], [2.011, 4.146, 6.221], [1.311, 7.629, 12.023], [1.316, 8.785, 7.718], [4.153, 4.334, 8.173], [10.354, 3.921, 12.023], [5.995, 3.208, 6.164], [0.04, 7.7, 5.709], [4.352, 5.691, 7.314], [0.34, 5.092, 17.83], [10.404, 9.801, 11.32], [7.597, 3.036, 6.058], [9.241, 5.176, 5.819], [2.922, 10.26, 9.193], [0.286, 4.22, 10.514], [7.726, 6.999, 11.622], [9.753, 3.099, 7.53], [9.209, 7.515, 12.011], [5.626, 4.54, 5.299], [3.855, 8.33, 7.613], [4.02, 8.399, 5.983], [4.667, 7.1, 5.247], [5.421, 1.825, 5.56], [1.115, 1.322, 7.739], [5.397, 9.664, 9.916], [2.792, 3.655, 7.574], [5.012, 0.698, 7.91], [2.661, 8.774, 8.635], [3.067, 4.83, 5.179], [5.794, 3.021, 11.998], [8.626, 5.834, 8.875], [2.439, -0.275, 19.965], [3.845, 1.971, 18.766], [2.392, 1.513, 23.573], [4.326, 4.842, 17.828], [4.087, 8.935, 19.523], [7.651, 7.618, 17.811], [7.641, 7.911, 23.146], [2.39, 5.325, 22.051], [0.641, 7.912, 23.148], [0.641, 2.66, 23.148], [7.642, 6.438, 21.758], [9.352, -0.191, 19.76], [0.64, 9.162, 21.564], [3.98, 10.002, 17.635], [0.642, 1.189, 21.758], [5.892, 6.766, 23.572], [0.642, 3.912, 21.565], [6.039, 6.274, 18.104], [9.389, 9.205, 23.519], [2.398, 4.715, 19.79], [0.921, 2.314, 18.191], [5.219, 8.863, 15.52], [9.39, 1.513, 23.572], [0.662, 1.954, 13.545], [4.142, 7.911, 23.149], [7.64, 1.188, 21.758], [5.896, 1.225, 18.187], [5.89, 5.324, 22.05], [6.012, 2.612, 19.699], [0.334, 7.75, 17.585], [5.941, 5.105, 19.832], [9.388, 7.834, 19.756], [2.391, 6.764, 23.574], [4.428, 7.568, 17.711], [5.89, 0.075, 22.048], [9.391, 6.764, 23.573], [5.786, -0.164, 19.898], [2.375, 7.741, 19.402], [4.139, 3.91, 21.567], [0.71, 9.019, 19.384], [7.64, 9.162, 21.562], [9.364, 6.494, 18.315], [4.139, 9.161, 21.565], [5.89, 5.692, 16.072], [2.388, 9.206, 23.522], [2.39, 0.076, 22.049], [0.641, 6.439, 21.759], [9.391, 0.076, 22.047], [5.891, 1.515, 23.573], [5.89, 3.956, 23.524], [7.072, -0.423, 17.754], [9.37, 5.152, 19.925], [7.641, 2.66, 23.148], [4.141, 1.188, 21.759], [6.884, 0.079, 14.561], [4.14, 6.437, 21.762], [7.639, 3.912, 21.565], [2.388, 3.955, 23.525], [7.737, 3.647, 19.388], [9.391, 5.325, 22.049], [7.541, 8.963, 19.447], [7.664, 2.217, 17.878], [0.05, 8.978, 13.864], [2.488, 1.252, 17.458], [4.273, 3.737, 19.535], [9.39, 3.954, 23.522], [9.407, 2.624, 19.707], [4.743, 3.857, 16.002], [5.891, 9.206, 23.521], [0.51, 3.831, 19.414], [7.619, 9.261, 15.886], [4.141, 2.66, 23.149], [2.322, 0.469, 15.535], [9.294, -0.281, 16.27], [2.284, 6.307, 17.673], [5.26, 1.975, 16.45], [3.706, 4.291, 14.363], [2.788, 2.992, 16.384], [0.748, 9.344, 15.805], [3.966, 1.404, 13.082], [7.071, 1.912, 13.52], [5.885, 7.77, 19.67], [6.257, 3.697, 14.507], [2.629, 8.134, 16.053], [2.474, 2.314, 14.395], [7.878, 5.346, 15.058], [7.953, 10.035, 10.48], [0.96, -0.196, 17.828], [9.541, 1.096, 18.07], [4.827, 9.955, 13.695], [5.247, 4.842, 12.998], [7.817, 5.066, 17.813]]}, "notes_on_the_results": {"known_limit": "Where our DFT code holds a lanthanide's 4f shell in the core, it uses pslibrary's PAW files with an added f projector. That projector was set by agreement with VASP, so a repeat in VASP isn't wholly independent. "}, "run_times": ["melt and quench of 2 cells with the learned potential PET-MAD, 64 runs (164 atoms): 2,552 to 5,030 s each on 4 vCPUs (AMD EPYC, Intel Xeon).", "r²SCAN relaxation in our DFT code, 128 runs (164 atoms): 147 to 1,136 s each on 16 vCPUs (AMD EPYC, Intel Xeon).", "HSE06 single point in our DFT code, 4 runs (164 atoms): 464 to 1,301 s each on 16 vCPUs (AMD EPYC, Intel Xeon)."]}